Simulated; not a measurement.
{"series": "A metal's adatom takes a ligand from the terrace and desorbs (the metal and its face: Al on Al(111); the element that it takes: F; the atoms of that element that it already has: 2; its other ligands, which are O atoms: 0)", "what_changes": "the atoms of that element on the cell's terrace", "about": "These values are gathered from the members' own records, and the series may have further members that aren't given here. A pair of members is compared in the methods that have both. The methods disagree on it if two put it in opposite orders, each by more than any stated margin, and it's otherwise too close to tell if one is within that margin. Signs are counted likewise. A percentage is null where the mean size is within the margin. Agreement between methods doesn't show that they're right.", "quantities": [{"quantity": "the reaction energy of the ligand's uptake, to the lowest adsorbed product found, in eV", "methods_and_checks": ["Plane-wave PAW DFT on slabs in the DFT code, with no zero-point terms. A learned potential proposed the structures, r²SCAN+rVV10 converged them, and any other method is a single point on those. This sort of step hasn't been checked against measurements. In a related check of 14 measured bonds of H, O, Cl and I atoms to metals, r²SCAN+rVV10 overbound by a mean 12% (28% in the four with a halogen), where RPBE erred by 5%. RPBE has no dispersion term, so can put a state that dispersion binds, as it does a large adsorbed molecule, far too high. The methods' agreement is therefore also counted without it."], "members": [{"member": "1", "r²SCAN+rVV10": -0.83, "rev-vdW-DF2": -0.72, "RPBE": -0.67}, {"member": "4", "note": "Its own record lists a doubt. It counts from a form of the surface 0.40 eV below the prepared one.", "r²SCAN+rVV10": -0.78, "rev-vdW-DF2": -0.66, "RPBE": -0.6}, {"member": "9", "note": "Its own record lists a doubt. It counts from a form of the surface 0.47 eV below the prepared one.", "r²SCAN+rVV10": -0.86, "rev-vdW-DF2": -0.89, "RPBE": -1.0}], "agreement": {"margin": 0.03, "all methods but RPBE": {"on_each_member's_sign": {"agree": 3, "disagree": 0}, "on_each_pair's_order": {"agree": 2, "disagree": 0, "too_close_to_tell": 1}}, "all methods": {"on_each_member's_sign": {"agree": 3, "disagree": 0}, "on_each_pair's_order": {"agree": 2, "disagree": 0, "too_close_to_tell": 1}}, "rev-vdW-DF2 against r²SCAN+rVV10": {"on_each_member's_sign": {"agree": 3, "disagree": 0}, "on_each_pair's_order": {"agree": 2, "disagree": 0, "too_close_to_tell": 1}, "mean_difference": 0.0667, "mean_absolute_difference_as_percent_of_the_mean_size": 10.5, "mean_absolute_difference_in_changes_between_members_as_percent_of_their_mean_size": 187.5}, "RPBE against r²SCAN+rVV10": {"on_each_member's_sign": {"agree": 3, "disagree": 0}, "on_each_pair's_order": {"agree": 2, "disagree": 0, "too_close_to_tell": 1}, "mean_difference": 0.0667, "mean_absolute_difference_as_percent_of_the_mean_size": 19.4, "mean_absolute_difference_in_changes_between_members_as_percent_of_their_mean_size": 400.0}}}, {"quantity": "the desorption energy of the lowest adsorbed product found, in eV", "methods_and_checks": ["Plane-wave PAW DFT on slabs in the DFT code, with no zero-point terms. A learned potential proposed the structures, r²SCAN+rVV10 converged them, and any other method is a single point on those. This sort of step hasn't been checked against measurements. In a related check of 14 measured bonds of H, O, Cl and I atoms to metals, r²SCAN+rVV10 overbound by a mean 12% (28% in the four with a halogen), where RPBE erred by 5%. RPBE has no dispersion term, so can put a state that dispersion binds, as it does a large adsorbed molecule, far too high. The methods' agreement is therefore also counted without it."], "members": [{"member": "1", "r²SCAN+rVV10": 1.58, "rev-vdW-DF2": 1.4, "RPBE": 0.78}, {"member": "4", "note": "Its own record lists a doubt.", "r²SCAN+rVV10": 1.64, "rev-vdW-DF2": 1.43, "RPBE": 0.79}, {"member": "9", "note": "Its own record lists a doubt.", "r²SCAN+rVV10": 1.56, "rev-vdW-DF2": 1.42, "RPBE": 0.79}], "agreement": {"margin": 0.03, "all methods but RPBE": {"on_each_member's_sign": {"agree": 3, "disagree": 0}, "on_each_pair's_order": {"agree": 0, "disagree": 0, "too_close_to_tell": 3}}, "all methods": {"on_each_member's_sign": {"agree": 3, "disagree": 0}, "on_each_pair's_order": {"agree": 0, "disagree": 0, "too_close_to_tell": 3}}, "rev-vdW-DF2 against r²SCAN+rVV10": {"on_each_member's_sign": {"agree": 3, "disagree": 0}, "on_each_pair's_order": {"agree": 0, "disagree": 0, "too_close_to_tell": 3}, "mean_difference": -0.177, "mean_absolute_difference_as_percent_of_the_mean_size": 11.1, "mean_absolute_difference_in_changes_between_members_as_percent_of_their_mean_size": 87.5}, "RPBE against r²SCAN+rVV10": {"on_each_member's_sign": {"agree": 3, "disagree": 0}, "on_each_pair's_order": {"agree": 0, "disagree": 0, "too_close_to_tell": 3}, "mean_difference": -0.807, "mean_absolute_difference_as_percent_of_the_mean_size": 50.6, "mean_absolute_difference_in_changes_between_members_as_percent_of_their_mean_size": 100.0}}}, {"quantity": "the reaction energy, to the product in the gas, in eV", "methods_and_checks": ["Plane-wave PAW DFT on slabs in the DFT code, with no zero-point terms. A learned potential proposed the structures, r²SCAN+rVV10 converged them, and any other method is a single point on those. This sort of step hasn't been checked against measurements. In a related check of 14 measured bonds of H, O, Cl and I atoms to metals, r²SCAN+rVV10 overbound by a mean 12% (28% in the four with a halogen), where RPBE erred by 5%. RPBE has no dispersion term, so can put a state that dispersion binds, as it does a large adsorbed molecule, far too high. The methods' agreement is therefore also counted without it."], "members": [{"member": "1", "r²SCAN+rVV10": 0.76, "rev-vdW-DF2": 0.68, "RPBE": 0.11}, {"member": "4", "note": "Its own record lists a doubt. It counts from a form of the surface 0.40 eV below the prepared one.", "r²SCAN+rVV10": 0.86, "rev-vdW-DF2": 0.77, "RPBE": 0.19}, {"member": "9", "note": "Its own record lists a doubt. It counts from a form of the surface 0.47 eV below the prepared one.", "r²SCAN+rVV10": 0.7, "rev-vdW-DF2": 0.53, "RPBE": -0.21}], "agreement": {"margin": 0.03, "all methods but RPBE": {"on_each_member's_sign": {"agree": 3, "disagree": 0}, "on_each_pair's_order": {"agree": 3, "disagree": 0}}, "all methods": {"on_each_member's_sign": {"agree": 2, "disagree": 1}, "on_each_pair's_order": {"agree": 3, "disagree": 0}}, "rev-vdW-DF2 against r²SCAN+rVV10": {"on_each_member's_sign": {"agree": 3, "disagree": 0}, "on_each_pair's_order": {"agree": 3, "disagree": 0}, "mean_difference": -0.113, "mean_absolute_difference_as_percent_of_the_mean_size": 14.7, "mean_absolute_difference_in_changes_between_members_as_percent_of_their_mean_size": 56.2}, "RPBE against r²SCAN+rVV10": {"on_each_member's_sign": {"agree": 2, "disagree": 1}, "on_each_pair's_order": {"agree": 3, "disagree": 0}, "mean_difference": -0.743, "mean_absolute_difference_as_percent_of_the_mean_size": 96.1, "mean_absolute_difference_in_changes_between_members_as_percent_of_their_mean_size": 162.5}}}]}